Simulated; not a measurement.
{"formula": "C7H7ClCuNO2", "space_group": "P2_1/c", "property": "spin–orbit splittings at the band edges", "method": {"name": "r²SCAN with spin–orbit coupling", "program": "dft", "known_error": "In our tests on 11 semiconductors with no atom heavier than tellurium, r²SCAN's split-off energies were typically 5% under the measured ones (in Carrier and Wei, arXiv:cond-mat/0403409), while its gaps are usually too narrow, and its spin splittings have had only one test against measurement (Sakano et al., arXiv:1205.3005)."}, "notes": ["The bands, and so the gap, were made self-consistent with spin–orbit coupling, with no atom moved.", "The crystal has an inversion, which with time reversal keeps every level twofold, so no band's spins are split.", "Coordinates of k are in the reciprocal axes of the conventional cell.", "The remaining notes are on the crystal's structure and ground state.", "r²SCAN binds monovalent Cu in halides too weakly against divalent Cu and the metal, by 0.3 to 0.5 eV for each Cu atom in our tests against measurement. So it makes the real CuCl, CuBr and CuI unstable, and halides with less Cu too stable.", "r²SCAN+rVV10 puts Cu's and Ag's filled d levels too high, so such a compound's gap is typically 0.6 to 1.1 eV too narrow, and can close."], "values": {"r²SCAN_gap_without_the_coupling_eV": 1.22, "r²SCAN_gap_with_the_coupling_eV": 1.21, "valence_top_at": "zone-boundary point k = (0.5, 0, 0)", "conduction_bottom_at": "Γ", "valence_spin_splitting_meV": 0, "valence_spin_splitting_coefficient_α_eV_Å": 0, "conduction_spin_splitting_meV": 0, "conduction_spin_splitting_coefficient_α_eV_Å": 0}, "structure": {"cell": {"a": 3.655, "b": 15.549, "c": 13.325, "beta": 97}, "sites": [["N", "4e", 0.2457, 0.1623, 0.1113], ["H", "4e", -0.0047, 0.2555, 0.8267], ["H", "4e", 0.0729, 0.5942, 0.1784], ["H", "4e", 0.136, 0.1186, 0.7426], ["H", "4e", 0.1776, 0.5492, 0.3015], ["H", "4e", 0.2685, 0.0401, 0.2618], ["H", "4e", 0.4242, 0.23, -0.0063], ["H", "4e", 0.4261, 0.5548, 0.0521], ["Cu", "4e", 0.2536, 0.0551, 0.0321], ["C", "4e", 0.0309, 0.0831, 0.2498], ["C", "4e", 0.0912, 0.2439, 0.2529], ["C", "4e", 0.1279, 0.1657, 0.2039], ["C", "4e", 0.1674, 0.18, 0.7063], ["C", "4e", 0.2884, 0.184, 0.6111], ["C", "4e", 0.3262, 0.236, 0.067], ["C", "4e", 0.3755, 0.1041, 0.5601], ["O", "4e", 0.3166, 0.0332, 0.5964], ["O", "4e", 0.4813, 0.6139, 0.025], ["Cl", "4e", 0.3083, 0.5826, 0.5888]], "relaxed_in": "r²SCAN+rVV10", "starting_structure": "a measured one from the Crystallography Open Database"}, "ground_state": {"method": "r²SCAN+rVV10", "program": "dft", "energy_above_hull_meV_per_atom": 188, "magnetic_order": "none"}, "notes_on_the_results": {"notes": ["Without the coupling, neither edge is a threefold level that lies clear of the other bands, so no split-off energy is given.", "The remaining notes are on the crystal's structure and ground state.", "Its volume ends 6% smaller than in the measured structure from which it began. The calculation leaves out thermal and zero-point expansion."]}, "run_times": {"this_property": ["r²SCAN single point, 2 runs (76 atoms): 10 s (16 k-points) and 20 s (60 k-points) on 16 vCPUs (AMD EPYC).", "r²SCAN single point with band energies, 3 runs (76 atoms, 16 k-points): from 14 s (bands at 29 k-points) to 42 s (bands at 81 k-points) on 16 vCPUs (AMD EPYC), summing to 72 s.", "r²SCAN+SOC single point with band energies (76 atoms, 16 k-points, with a search for the band edges over many further k-points): 38 s on 16 vCPUs (AMD EPYC).", "Together these used 37 vCPU-minutes."]}}